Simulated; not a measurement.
{"formula": "Ni2PdTiO6", "space_group": "R3", "property": "magnetic ordering temperature, exchange couplings and magnons", "method": {"name": "r²SCAN+U (U = 2.4 eV on Ni and 1.4 eV on Ti) fit to collinear orders' energies, with a classical Monte Carlo", "program": "The DFT code and UppASD 6.0.2", "known_error": "On oxides and fluorides with a U it was mostly too low, and came within a quarter of the measured ordering temperature for 7 of 9 in our first test but only 1 of 11 in a second, where it gave 0.1 to 2 times the measured one, and it was far too high for a ferromagnetic iodide."}, "notes": ["The couplings are from the energies of collinear orders, with the relaxed crystal held. 17 runs were made, in cells of up to 20 atoms. The k-meshes have 49 to 98 points.", "The Curie–Weiss temperature is much rougher than an ordering temperature, and can have the wrong sign where couplings compete.", "A coupling's neighbours are the number of such pairs that an atom of its first site has, on average.", "With the same couplings, quantum spins S would have mean-field and Curie–Weiss temperatures (S + 1)/S times as large as these classical ones.", "With a U the couplings and magnons may still be too strong. Classical spins order too low, which can hide that in the temperature.", "An element's sites are numbered as they come in the structure.", "The remaining notes are on the crystal's structure and ground state.", "In our tests on oxides of divalent Mn or Ni, the gap in r²SCAN with a U was mostly too narrow, by up to 1.8 eV.", "r²SCAN+U can choose the wrong magnetic order, or give one to a crystal that really has none."], "values": {"curie_temperature_K": 30, "mean_field_temperature_K": 41, "curie_weiss_temperature_K": -43, "model_keeps_the_order": true, "magnon_bandwidth_meV": 12, "mean_spins_with_what_they_induce_μB": {"Ni1": 2.0, "Ni2": 2.0}, "chief_couplings": [{"pair": "Ni1–Ni2", "distance_Å": 3.65, "neighbours": 3, "spins": "opposed", "J_meV": -1.9}, {"pair": "Ni1–Ni2", "distance_Å": 3.77, "neighbours": 3, "spins": "opposed", "J_meV": -1.63}, {"pair": "Ni1–Ni2", "distance_Å": 6.24, "neighbours": 3, "spins": "opposed", "J_meV": 0.01}, {"pair": "Ni1–Ni2", "distance_Å": 6.31, "neighbours": 3, "spins": "opposed", "J_meV": -0.11}, {"pair": "Ni1–Ni1", "distance_Å": 5.05, "neighbours": 6, "spins": "parallel", "J_meV": 0.03}, {"pair": "Ni1–Ni1", "distance_Å": 5.44, "neighbours": 6, "spins": "parallel", "J_meV": -0.28}, {"pair": "Ni1–Ni1", "distance_Å": 7.42, "neighbours": 6, "spins": "parallel", "J_meV": 0.02}, {"pair": "Ni2–Ni2", "distance_Å": 5.05, "neighbours": 6, "spins": "parallel", "J_meV": 0.1}, {"pair": "Ni2–Ni2", "distance_Å": 7.42, "neighbours": 6, "spins": "parallel", "J_meV": 0.03}]}, "structure": {"cell": {"a": 5.054, "c": 13.764}, "sites": [["Ni", "3a", 0, 0, 0], ["Ni", "3a", 0, 0, 0.4931], ["Pd", "3a", 0, 0, 0.6936], ["Ti", "3a", 0, 0, 0.2019], ["O", "9b", 0.0315, 0.6852, 0.2658], ["O", "9b", 0.037, 0.3549, 0.7672]], "relaxed_in": "r²SCAN+U (U = 2.4 eV on Ni and 1.4 eV on Ti)", "starting_structure": "a calculated one from the Alexandria database"}, "ground_state": {"method": "r²SCAN+U", "program": "dft", "energy_above_hull_meV_per_atom": 53, "magnetic_order": "ferrimagnetic"}, "notes_on_the_results": {"notes": ["They are fitted to E = −Σ J e·e over pairs of unit vectors, so a positive J favours parallel spins. There are 10 couplings, out to 7.4 Å, which take in those of longer bonds. Of the couplings, 1 is too small to tell from none, and taken as none. The fit has no separate term for 2 bonds within that reach. The fit misses the energies by 0.01 meV per spin, where those energies span 11 meV per spin.", "All of one atom's couplings add up to: Ni1 +9.50, Ni2 +11.7 meV. In such a sum each counts as positive where it favours this order. In the model, parallel spins lie 11 meV per spin above this order, with the structure held.", "In the model this order is stable against every small turn, so no spiral, canting or other order lies lower.", "The magnons are from linear spin-wave theory without anisotropy, and long waves travel at 3.7 km/s.", "The remaining notes are on the crystal's structure and ground state.", "Its opposed Ni moments are equal, as in an antiferromagnet, and it counts as ferrimagnetic only because no symmetry relates their sites."]}, "run_times": {"this_property": ["r²SCAN+U single point, 7 runs (spin-polarised): from 14 s (10 atoms, 98 k-points) to 40 s (20 atoms, 49 k-points) on 4 vCPUs (AMD EPYC), summing to 2.9 min.", "r²SCAN+U single point, 10 runs (20 atoms, spin-polarised): from 11 s (54 k-points) to 29 s (60 k-points) on 16 vCPUs (AMD EPYC), summing to 3.3 min.", "UppASD, classical Heisenberg Monte Carlo temperature scan with the model's ground state and spin waves (2 spins and 27 couplings per cell, supercells of some thousands of spins): 19 s on 16 vCPUs (Intel Xeon).", "Together these used 70 vCPU-minutes."]}}